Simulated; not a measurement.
{"formula": "Ba3Pb(SO4)4", "space_group": "Pm", "property": "orbital make-up of the electronic states", "method": {"name": "r²SCAN, with Löwdin's projections of the states", "program": "our DFT code", "known_error": "In our tests on 61 crystals, our DFT code and VASP agreed within 0.05 eV on a centre and 1 point on a share nine times in ten, but another choice of orbitals often changes a share by 10 to 60% of itself, and typically moves a centre by 0.1 eV, or by 0.3 for an early metal's d and 0.7 for a metal's p."}, "notes": ["Our DFT code projects the states on free atoms' orbitals, made orthogonal by Löwdin's method, and our own script averages over energy, so counts and shares are approximate.", "A shell's centre is the mean energy of the middle 80% of its filled states, over all its element's atoms, and its marks are the means around their 10% and 90% points. Its count includes its share of the bonds, so a formally empty shell has one too.", "What a shell has below the lowest energy that is counted, as in the 2s bands of N, O and F, is left out, so its count can be short.", "Energies are from the valence-band top, and states are counted down to −12 eV, or −17 for Ba 5p and Pb 6s. A shell may have gaps between its marks, so its centre is a mean and needn't be a level. Weight in a distant band can pull a mark far out, and the centre too.", "The shares of the highest filled and the lowest empty state are means over any states that are degenerate with them. Those within 0.3 eV can differ, since a flatter band nearby can outweigh that state.", "The rest of the states lies in shells that aren't named, such as most elements' outer s, or in no orbital, as between the atoms. Most metals' empty p shells aren't projected on, so their neighbours' counts and shares take in part of that weight.", "The empty d shell of Ba is projected on for the shares, and not for the counts.", "The d shell of Ba is wide enough to take in part of the neighbours' states, so its weight in the filled states can be too high.", "These states are calculated without spin–orbit coupling, which would split Ba 5p and Pb 6p.", "The remaining notes are on the crystal's structure and ground state.", "The gap in r²SCAN is typically 20 to 30% too narrow, by our tests.", "With spin–orbit coupling a gap in r²SCAN is usually too narrow, so it needn't be nearer the real one than the gap without."], "structure": {"cell": {"a": 7.12, "b": 5.447, "c": 8.781, "beta": 90.29}, "sites": [["Ba", "1a", 0, 0, 0], ["Ba", "1a", 0.1798, 0, 0.4975], ["Ba", "1b", 0.4993, 0.5, 0.8649], ["Pb", "1b", 0.6783, 0.5, 0.3672], ["S", "1a", 0.5274, 0, 0.1206], ["S", "1a", 0.6541, 0, 0.6073], ["S", "1b", 0.0288, 0.5, 0.744], ["S", "1b", 0.1503, 0.5, 0.2449], ["O", "1a", 0.4, 0, 0.9864], ["O", "1a", 0.4244, 0, 0.2638], ["O", "1a", 0.7437, 0, 0.7582], ["O", "1a", 0.7905, 0, 0.4813], ["O", "1b", 0.2313, 0.5, 0.0912], ["O", "1b", 0.2968, 0.5, 0.3656], ["O", "1b", 0.8879, 0.5, 0.8672], ["O", "1b", 0.9429, 0.5, 0.5916], ["O", "2c", 0.0285, 0.2799, 0.264], ["O", "2c", 0.1511, 0.2794, 0.762], ["O", "2c", 0.5321, 0.2224, 0.5917], ["O", "2c", 0.6504, 0.2221, 0.1115]], "relaxed_in": "r²SCAN", "starting_structure": "a calculated one from the Materials Project"}, "values": {"filled_shells": {"Ba 5p": {"electrons_per_atom": 6.0, "centre_eV": -9.94, "lower_mark_eV": -10.3, "upper_mark_eV": -8.1}, "Pb 6s": {"electrons_per_atom": 2.0, "centre_eV": -4.86, "lower_mark_eV": -7.5, "upper_mark_eV": -1.2}, "Pb 6p": {"electrons_per_atom": 0.7, "centre_eV": -3.88, "lower_mark_eV": -7.8, "upper_mark_eV": -1.5}, "S 3p": {"electrons_per_atom": 1.2, "centre_eV": -5.77, "lower_mark_eV": -6.2, "upper_mark_eV": -4.3}, "O 2p": {"electrons_per_atom": 4.9, "centre_eV": -2.55, "lower_mark_eV": -6.4, "upper_mark_eV": -0.2}}, "shares_within_0.3_eV_of_the_valence_band_top_percent": {"O 2p": 97, "Ba 5d": 1, "Pb 6s": 1, "the rest": 1}, "shares_within_0.3_eV_of_the_conduction_band_bottom_percent": {"Pb 6p": 77, "O 2p": 7, "Ba 5d": 3, "S 3p": 1, "the rest": 10}, "shares_of_the_highest_filled_state_percent": {"O 2p": 92, "Pb 6s": 6, "Ba 5d": 1, "the rest": 1}, "shares_of_the_lowest_empty_state_percent": {"Pb 6p": 82, "O 2p": 7, "S 3p": 2, "Ba 5d": 1, "the rest": 9}}, "ground_state": {"method": "r²SCAN", "program": "our DFT code", "energy_above_hull_meV_per_atom": 3, "magnetic_order": "none"}, "notes_on_the_results": {"notes": ["The highest energy at which Ba 5p holds most of the states is −9.74 eV, and the next band begins 0.65 eV above that."]}, "run_times": {"this_property": ["Our DFT code, r²SCAN single point with density of states, 2 runs (24 atoms, 60 k-points, 560-point k-mesh for the density of states): 1.9 to 2.6 min each on 16 vCPUs (Intel Xeon).", "Of these, the runs added for the analysis of the shells (methods run: r²SCAN) used 30 vCPU-minutes.", "Of these, the runs added for the analysis of the band edges (methods run: r²SCAN) used 41 vCPU-minutes.", "A calculation may also rest on runs that weren't added for it."]}}